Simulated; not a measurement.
{"formula": "YPSe2S2", "space_group": "P-1", "property": "refractive index and optical absorption", "method": {"name": "r²SCAN+rVV10 by independent particles, moved to HSE06's gap, without excitons, local fields, phonons or spin–orbit coupling", "program": "dft", "known_error": "In our tests on 54 crystals with direct gaps over 1.2 eV, it missed the refractive index measured below the gap by 3% on average, while Abbe numbers were about a quarter too high, and absorption near the edge was often only half the measured."}, "notes": ["Local fields would lower the index and the absorption most for light polarised perpendicular to its layers. In our tests on four layered semiconductors, that index less the one within the layers was 0.2 to 0.6 too high, so a large birefringence may be half the real one, and a small one many times too small or of the wrong sign.", "The onsets share the error of HSE06's gap. In our tests on 150 semiconductors to which it gave 1 to 4 eV, HSE06 missed the measured gap by 0.3 eV on average, and was up to about 1 eV too narrow in ionic ones.", "Coordinates of k are in the reciprocal axes of the conventional cell.", "The remaining notes are on the crystal's structure and ground state.", "The gap in r²SCAN+rVV10 is typically 20 to 30% too narrow, by our tests."], "caution": "The crystal's structure or ground state is in some doubt; see the notes after the results.", "structure": {"cell": {"a": 6.618, "b": 6.681, "c": 7.143, "alpha": 84.85, "beta": 87.4, "gamma": 80.59}, "sites": [["Y", "2i", 0.2093, 0.2022, 0.0671], ["P", "2i", 0.3084, 0.7645, 0.8028], ["Se", "2i", 0.0817, 0.0425, 0.7331], ["Se", "2i", 0.4243, 0.2683, 0.3844], ["S", "2i", 0.1301, 0.54, 0.7879], ["S", "2i", 0.3939, 0.7759, 0.0759]], "relaxed_in": "r²SCAN+rVV10", "starting_structure": "a calculated one from the Open Quantum Materials Database"}, "values": {"refractive_index_at_long_wavelengths": 2.38, "electronic_permittivity": 5.69, "refractive_index_at_589_nm": 2.53, "refractive_index_at_589_nm_by_polarisation": {"at 31° from c": 2.44, "at 23° from b": 2.5, "at 17° from a": 2.66}, "birefringence_at_long_wavelengths": 0.191, "birefringence_at_589_nm": 0.223, "abbe_number": null, "onset_of_direct_absorption_at_1_per_μm_eV": 2.51, "onset_above_band_gap_eV": 0.14, "onset_of_direct_absorption_at_10_per_μm_eV": 3.59, "direct_absorption_at_589_nm_per_μm": 0, "efficiency_of_an_ideal_solar_cell_0.5_μm_thick_by_direct_absorption_percent": 10.3}, "ground_state": {"method": "r²SCAN+rVV10", "program": "dft", "energy_above_hull_meV_per_atom": 18, "magnetic_order": "none"}, "notes_on_the_results": {"notes": ["Every transition is moved up by 0.60 eV, which makes the least direct gap 2.46 eV, as in HSE06. The band gap in HSE06 is 2.36 eV, and without phonons nothing is absorbed between the two.", "The transition across r²SCAN+rVV10's least direct gap, at a point near k = (0.12, −0.02, 0.36), is weak: its Kane energy 2|p|²/m is 0.20 eV, as a mean over polarisations. The first transition at that point whose mean Kane energy is 1 eV or more lies 1.96 eV higher.", "Some polarisation reaches 1 per μm at 2.46 eV, and at 2.97 eV all of them do, a spread of 0.50 eV. The first polarisation lies at 50° from a and the last at 36° from c, 86° apart.", "Up to 9 eV, the mean ε₂, smoothed by 0.1 eV, has a peak of 8.5 at 6.7 eV.", "The mean index rises by 0.1489 from 656 to 486 nm, for an Abbe number of 10.3, which doesn't count, since the crystal absorbs at or near those wavelengths.", "Sunlight (AM1.5G) offers 8.0 mA/cm² above the band gap of 2.36 eV, of which a film 500 nm thick on a mirror, with no reflection at its front, absorbs 5.4 by direct transitions. With only the radiative loss of a perfect absorber with that gap, a film's efficiency would be 10.3%.", "The remaining notes are on the crystal's structure and ground state.", "Another structure of this formula, one from OQMD in space group P-1 too but with its atoms arranged differently, lies 13 meV per atom below the crystal."]}, "run_times": {"this_property": ["HSE06 single point with band energies (12 atoms, 36 k-points, bands at 10 k-points): 20 s on 16 vCPUs (AMD EPYC).", "r²SCAN+rVV10 single point with independent-particle optics (12 atoms, 60 k-points, 127 bands, k·p interpolation between the k-points): 28 s on 16 vCPUs (AMD EPYC).", "r²SCAN+rVV10 single point with independent-particle optics (12 atoms, 60 k-points, 1 k-point for the optics, 32 empty bands): 14 s on 16 vCPUs (AMD EPYC).", "Together these used 17 vCPU-minutes."]}}